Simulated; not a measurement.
{"formula": "LaPd3", "space_group": "Pm-3m", "property": "relaxed structure and ground state", "method": {"name": "PBE", "program": "VASP 6.6.1", "in_general": "The crystal is relaxed with density functional theory in VASP, a plane-wave PAW code, using PBE, a GGA functional, with spin. DFT starts from a learned potential's guess (PET-MAD or PET-OMat) where that lies near the starting structure, and from the starting structure too where the guess goes far. A few collinear magnetic orders are tried wherever a moment survives, and the relaxation keeps the starting symmetry unless such an order lowers it. All this is at 0 K, for perfectly ordered crystals, without zero-point energy, spin–orbit coupling, a Hubbard U or long-range dispersion forces. VASP gives the energies, forces and stresses, and our own optimiser moves the atoms and the cell, with the stress corrected for the finite cutoff."}, "values": {"volume_Å3_per_atom": 18.91, "density_g_per_cm3": 10.06, "formation_energy_eV_per_atom": -0.798, "band_gap_eV": 0.0, "magnetic_order": "none"}, "structure": {"cell": {"a": 4.229}, "sites": [["La", "1a", 0, 0, 0], ["Pd", "3c", 0, 0.5, 0.5]], "relaxed_in": "PBE", "starting_structure": "a measured one from the Crystallography Open Database", "before_relaxation": {"space_group": "Pm-3m", "cell": {"a": 4.228}, "sites": [["La", "1a", 0, 0, 0], ["Pd", "3c", 0, 0.5, 0.5]]}}, "measured": ["Measured at an unlisted temperature: a = 4.228 Å (Croft and Levine, Journal of Applied Physics 53, 2122, 1982; COD 1523422). The relaxed volume is 0.1% larger."], "notes_on_the_results": {"notes": ["Relaxed LaPd₃: space group Pm-3m, 4 atoms in the primitive cell, 18.91 Å³ per atom, 10.06 g/cm³", "Neighbours: La has 12 Pd at 2.99 Å [cuboctahedron]. Pd has 4 La at 2.99 Å and 8 Pd at 2.99 Å [cuboctahedron].", "Formation energy: −0.798 eV per atom, from double hcp La (space group P6_3/mmc) and fcc Pd (space group Fm-3m, ferromagnetic in PBE, unlike the real metal).", "Magnetism: no moments. No lower state came from starting with parallel spins.", "Band gap (PBE): none, so it is a metal. The density of states at the Fermi level, averaged over about 0.1 eV, is 0.24 per eV per atom."]}, "run_times": {"this_calculation": ["VASP, PBE single point, 3 runs (4 atoms, light settings): from 18 s (54 k-points, spin-polarised) to 25 s (500 k-points) on 16 vCPUs, summing to 62 s.", "The learned potential PET-OMat, finite-difference Hessian to precondition DFT's relaxation, 2 runs (4 atoms): 9 to 12 s each on 4 vCPUs (AMD EPYC).", "VASP, PBE relaxation, 2 runs (4 atoms, 2 steps): 27 s (256 k-points) and 35 s (1,458 k-points) on 16 vCPUs.", "VASP, PBE single point with band energies (4 atoms, 9×9×9 k-mesh, bands at 68 k-points): 34 s on 16 vCPUs (AMD EPYC).", "Together these used 44 vCPU-minutes."]}}